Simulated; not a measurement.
{"formula": "TaVFe4", "space_group": "F-43m", "property": "relaxed structure and formation energy", "method": {"name": "r²SCAN", "program": "dft", "known_error": "On magnetic metals in our tests, it missed measured formation enthalpies by 0.08 eV per atom and volumes by 2% on average. Its competing phases and elements may have used any of our builds. Put on one zero, their energies agreed within 0.13 meV per atom in nine of ten, but about one magnetic run in fifty ended in another state."}, "notes": ["A learned potential took the relaxation's first steps, and DFT finished it. No distortion of lower symmetry was looked for, except any that an order of spins or orbitals brings, so the crystal may be unstable against one.", "The values with spin–orbit coupling rest on a further run, with no atom moved and the spins started along c. All the others leave it out.", "The hull is built from a list of measured and predicted phases of these elements, in the same method. Most of those were relaxed by a learned potential and then loosely by DFT, which in a few left the potential's cell as it was.", "In our tests the cohesive energies of 22 transition metals missed by 0.4 eV per atom on average, and a compound carries its elements' errors in proportion.", "The states at the Fermi level are averaged over about 0.1 eV.", "The formation energy is relative to bcc Ta, bcc V and ferromagnetic bcc Fe.", "Our list of phases has no other structure of this formula, so none was compared.", "r²SCAN puts the magnetic metals Cr, Fe and Co too low in energy beside many of their compounds, so one that has been made can seem unstable, most of all where that element is among its competing phases. In our tests, the formation energies of CoSb, Co₂P, Zr₂Co, HfCo₂, FeGe, FeSi and Cr₃Si lay about 0.1 to 0.2 eV per atom above measured ones, but those of Pt's alloys with Cr or Fe (CrPt₃, FePt, FePt₃ and Fe₃Pt) lay about as far below.", "r²SCAN can give a metal moments that are too large, or that the real one lacks, and can choose the wrong order."], "values": {"formation_energy_eV_per_atom": -0.016, "energy_above_hull_meV_per_atom": 100, "cohesive_energy_eV_per_atom": 5.23, "band_gap_eV": 0.0, "states_at_fermi_level_per_eV_per_atom": 0.89, "unenhanced_sommerfeld_coefficient_mJ_per_K2_per_mol_of_atoms": 2.1, "density_g_per_cm3": 9.78, "volume_Å3_per_atom": 12.88, "magnetic_order": "ferrimagnetic", "kind_of_order_is_decided_in_this_method": true, "net_moment_μB_per_formula_unit": 5.64, "formation_energy_with_spin_orbit_eV_per_atom": -0.018, "band_gap_with_spin_orbit_eV": 0.0, "states_at_fermi_level_with_spin_orbit_per_eV_per_atom": 0.91, "dimensions_of_bonding": 3, "is_polar": false, "nearest_neighbours_Å": {"Fe–Fe": 2.39, "Ta–Fe": 2.8, "V–Fe": 2.8}, "neighbours": {"Ta": "12 Fe at 2.80 Å and 4 V at 2.93 Å", "V": "12 Fe at 2.80 Å and 4 Ta at 2.93 Å", "Fe": "6 Fe at 2.39 Å, 3 V at 2.80 Å and 3 Ta at 2.80 Å [icosahedron]"}, "lowest_mixture_of_other_formulas": [{"formula": "Ta2VFe3", "space_group": "P6_3/mmc", "share_of_atoms": 0.5, "formation_energy_eV_per_atom": -0.139, "structure_is_by_analogy": true}, {"formula": "VFe7", "space_group": "I4/mmm", "share_of_atoms": 0.333, "formation_energy_eV_per_atom": -0.08, "structure_is_from": "our own calculations"}, {"formula": "VFe3", "space_group": "Immm", "share_of_atoms": 0.167, "formation_energy_eV_per_atom": -0.115, "structure_is_from": "our own calculations"}], "energy_above_that_mixture_meV_per_atom": 100}, "structure": {"cell": {"a": 6.761}, "sites": [["Ta", "4a", 0, 0, 0], ["V", "4c", 0.25, 0.25, 0.25], ["Fe", "16e", 0.6248, 0.6248, 0.6248]], "relaxed_in": "r²SCAN", "before_relaxation": {"source": "a calculated one from the Alexandria database", "space_group": "F-43m", "cell": {"a": 6.706}, "sites": [["Ta", "4a", 0, 0, 0], ["V", "4c", 0.25, 0.25, 0.25], ["Fe", "16e", 0.6249, 0.6249, 0.6249]]}}, "run_times": {"relaxation_and_ground_state": ["The learned potential PET-OMat, first guess at the structure, which DFT may not use (6 atoms): 11 s on 4 vCPUs (AMD EPYC).", "r²SCAN single point, 16 runs: from 6 s (6 atoms, 5×5×5 k-mesh, spin-polarised) to 23 s (12 atoms, 216 k-points, spin-polarised, light settings) on 4 vCPUs (AMD EPYC), summing to 3.8 min.", "r²SCAN single point, 2 runs (12 atoms, 216 k-points, spin-polarised, light settings): 11 to 23 s each on 16 vCPUs (AMD EPYC).", "r²SCAN relaxation, 3 runs (6 atoms, 8×8×8 k-mesh, spin-polarised): from 15 s (6 steps) to 15 s (5 steps) on 4 vCPUs (AMD EPYC), summing to 45 s.", "r²SCAN relaxation (12 atoms, 256 k-points, spin-polarised, 8 steps): 58 s on 16 vCPUs (AMD EPYC).", "r²SCAN single point, 2 runs (6 atoms, spin-polarised): 11 s (5×5×5 k-mesh) and 13 s (432 k-points, light settings) on 4 vCPUs (AMD EPYC).", "r²SCAN single point with band energies (6 atoms, 11×11×11 k-mesh, bands at 108 k-points, spin-polarised): 31 s on 4 vCPUs (AMD EPYC).", "r²SCAN single point with density of states (6 atoms, 6×6×6 k-mesh, 12×12×12 k-mesh for the density of states, spin-polarised): 17 s on 4 vCPUs (AMD EPYC).", "r²SCAN+SOC single point with density of states (6 atoms, 6×6×6 k-mesh, 12×12×12 k-mesh for the density of states): 25 s on 16 vCPUs (AMD EPYC).", "Together these used 55 vCPU-minutes."]}}